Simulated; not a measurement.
{"formula": "Fr2AgAlF6", "space_group": "Fm-3m", "property": "spin–orbit splittings at the band edges", "method": {"name": "r²SCAN with spin–orbit coupling", "program": "dft", "known_error": "In our tests on 11 semiconductors with no atom heavier than tellurium, r²SCAN's split-off energies were typically 5% under the measured ones (in Carrier and Wei, arXiv:cond-mat/0403409), while its gaps are usually too narrow, and its spin splittings have had only one test against measurement (Sakano et al., arXiv:1205.3005)."}, "notes": ["The bands, and so the gap, were made self-consistent with spin–orbit coupling, with no atom moved.", "The crystal has an inversion, which with time reversal keeps every level twofold, so no band's spins are split.", "The remaining notes are on the crystal's structure and ground state.", "Nearly all the compounds of Fr from which the hull is built are copies of like elements' compounds, so a missing competing phase is likelier than usual.", "r²SCAN puts Cu's and Ag's filled d levels too high, so such a compound's gap is typically 1 to 2 eV too narrow, and can close."], "values": {"r²SCAN_gap_without_the_coupling_eV": 4.03, "r²SCAN_gap_with_the_coupling_eV": 3.95, "valence_top_at": "X", "conduction_bottom_at": "Γ", "valence_spin_splitting_meV": 0, "valence_spin_splitting_coefficient_α_eV_Å": 0, "conduction_spin_splitting_meV": 0, "conduction_spin_splitting_coefficient_α_eV_Å": 0}, "structure": {"cell": {"a": 8.813}, "sites": [["Fr", "8c", 0.25, 0.25, 0.25], ["Ag", "4a", 0, 0, 0], ["Al", "4b", 0.5, 0.5, 0.5], ["F", "24e", 0.2918, 0, 0]], "relaxed_in": "r²SCAN", "starting_structure": "a guess, made by putting other elements into another crystal's structure, with its cell estimated from like compounds, by learned potentials and a fit to DFT's volumes"}, "ground_state": {"method": "r²SCAN", "program": "dft", "energy_above_hull_meV_per_atom": 0, "magnetic_order": "none"}, "notes_on_the_results": {"notes": ["Without the coupling, neither edge is a threefold level that lies clear of the other bands, so no split-off energy is given."]}, "run_times": {"this_property": ["r²SCAN+SOC single point with band energies (10 atoms, 4×4×4 k-mesh, with a search for the band edges over many further k-points): 33 s on 16 vCPUs (Intel Xeon)."]}}